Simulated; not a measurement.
{"formula": "C14H20Br2O2", "space_group": "P2_1/c", "property": "spin–orbit splittings at the band edges", "method": {"name": "r²SCAN with spin–orbit coupling", "program": "dft", "known_error": "In our tests on 11 semiconductors with no atom heavier than tellurium, r²SCAN's split-off energies were typically 5% under the measured ones (in Carrier and Wei, arXiv:cond-mat/0403409), while its gaps are usually too narrow, and its spin splittings have had only one test against measurement (Sakano et al., arXiv:1205.3005)."}, "notes": ["The bands, and so the gap, were made self-consistent with spin–orbit coupling, with no atom moved.", "The crystal has an inversion, which with time reversal keeps every level twofold, so no band's spins are split.", "Coordinates of k are in the reciprocal axes of the conventional cell.", "The remaining notes are on the crystal's structure and ground state.", "In a crystal of molecules, the gap in r²SCAN+rVV10 was typically 35 to 45% narrower than by G₀W₀ in our tests."], "values": {"r²SCAN_gap_without_the_coupling_eV": 3.47, "r²SCAN_gap_with_the_coupling_eV": 3.47, "valence_top_at": "near k = (0, 0, 0.42)", "conduction_bottom_at": "near k = (0.46, 0, −0.46)", "valence_spin_splitting_meV": 0, "valence_spin_splitting_coefficient_α_eV_Å": 0, "conduction_spin_splitting_meV": 0, "conduction_spin_splitting_coefficient_α_eV_Å": 0}, "structure": {"cell": {"a": 8.304, "b": 12.442, "c": 6.967, "beta": 97.06}, "sites": [["C", "4e", 0.0266, 0.1356, 0.3028], ["C", "4e", 0.1259, 0.1106, 0.1384], ["C", "4e", 0.123, 0.5663, 0.2043], ["C", "4e", 0.2814, 0.1764, 0.1568], ["C", "4e", 0.3478, 0.5456, 0.0251], ["C", "4e", 0.4197, 0.0312, 0.6546], ["C", "4e", 0.4315, 0.5757, 0.8714], ["H", "4e", 0.0096, 0.7203, 0.2032], ["H", "4e", 0.0523, 0.1268, -0.0003], ["H", "4e", 0.1019, 0.1232, 0.4414], ["H", "4e", 0.0904, 0.0192, 0.7002], ["H", "4e", 0.1549, 0.0247, 0.1398], ["H", "4e", 0.2062, 0.582, 0.3359], ["H", "4e", 0.2545, 0.2625, 0.1534], ["H", "4e", 0.3553, 0.1603, 0.0407], ["H", "4e", 0.356, 0.1595, 0.2936], ["H", "4e", 0.3602, 0.0567, 0.7764], ["O", "4e", 0.2024, 0.5921, 0.0384], ["Br", "4e", 0.3397, 0.6813, 0.6953]], "relaxed_in": "r²SCAN+rVV10", "starting_structure": "a measured one from the Crystallography Open Database"}, "ground_state": {"method": "r²SCAN+rVV10", "program": "dft", "energy_above_hull_meV_per_atom": 157, "magnetic_order": "none"}, "notes_on_the_results": {"notes": ["Without the coupling, neither edge is a threefold level that lies clear of the other bands, so no split-off energy is given."]}, "run_times": {"this_property": ["r²SCAN single point, 2 runs (76 atoms): 10 s (20 k-points) and 23 s (60 k-points) on 16 vCPUs (Intel Xeon).", "r²SCAN single point with band energies, 3 runs (76 atoms, 20 k-points): from 9 s (bands at 37 k-points) to 18 s (bands at 65 k-points) on 16 vCPUs (AMD EPYC), summing to 36 s.", "r²SCAN+SOC single point with band energies (76 atoms, 20 k-points, with a search for the band edges over many further k-points): 52 s on 16 vCPUs (Intel Xeon).", "Together these used 32 vCPU-minutes."]}}